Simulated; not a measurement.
{"formula": "Mg8Al", "space_group": "I4/mmm", "property": "Bader charges", "method": {"name": "r²SCAN, with Bader's analysis of the density", "program": "our DFT code", "known_error": "In our tests on over 100 crystals, our DFT code's and VASP's mean charges of an element differed by 0.01 e in the median, and by about 0.3 e at most, in perchlorates, where our DFT code's match a calculation with all the electrons."}, "notes": ["Sites are numbered by element in the order of the structure's list, and are given only where an element's atoms differ by 0.05 e or more.", "A Bader charge is not an oxidation state: in a salt it's usually smaller, and in an alloy it also counts how the atoms share the space.", "Our own script averages the atoms' charges, and gives any maximum of the density on a bond between two like atoms of a non-metal or metalloid to those atoms.", "Electrons between the atoms, as in an electride, count as an atom's unless the density has a maximum there."], "values": {"mean_charges_e": {"Mg": 0.49, "Al": -3.91}, "charges_of_unlike_sites_e": {"Mg1": 0.52, "Mg2": 0.46}, "mean_basin_volumes_Å3": {"Mg": 17.4, "Al": 57.2}}, "structure": {"cell": {"a": 9.404, "c": 4.436}, "sites": [["Mg", "8h", 0.3379, 0.3379, 0], ["Mg", "8i", 0.3282, 0, 0], ["Al", "2a", 0, 0, 0]], "relaxed_in": "r²SCAN", "starting_structure": "a calculated one from the Alexandria database"}, "ground_state": {"method": "r²SCAN", "program": "our DFT code", "energy_above_hull_meV_per_atom": 21, "magnetic_order": "none"}, "run_times": {"this_property": ["Our DFT code, r²SCAN single point with Bader charges (9 atoms, 648 k-points): 24 s on 4 vCPUs (AMD EPYC)."]}}